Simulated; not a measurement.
{"formula": "NH4Y(C2O4)(SO4)·H2O", "space_group": "P2_1/c", "property": "orbital make-up of the electronic states", "method": {"name": "r²SCAN+rVV10, with Löwdin's projections of the states", "program": "our DFT code", "known_error": "In our tests on 61 crystals, our DFT code and VASP agreed within 0.05 eV on a centre and 1 point on a share nine times in ten, but another choice of orbitals often changes a share by 10 to 60% of itself, and typically moves a centre by 0.1 eV, or by 0.3 for an early metal's d and 0.7 for a metal's p."}, "notes": ["Our DFT code projects the states on free atoms' orbitals, made orthogonal by Löwdin's method, and our own script averages over energy, so counts and shares are approximate.", "A shell's centre is the mean energy of the middle 80% of its filled states, over all its element's atoms, and its marks are the means around their 10% and 90% points. Its count includes its share of the bonds, so a formally empty shell has one too.", "Energies are from the valence-band top, and states are counted down to −12 eV. A shell may have gaps between its marks, so its centre is a mean and needn't be a level. Weight in a distant band can pull a mark far out, and the centre too.", "The shares of the highest filled and the lowest empty state are means over any states that are degenerate with them. Those within 0.3 eV can differ, since a flatter band nearby can outweigh that state.", "The rest of the states lies in shells that aren't named, such as most elements' outer s, or in no orbital, as between the atoms. Most metals' empty p shells aren't projected on, so their neighbours' counts and shares take in part of that weight.", "The d shell of Y is wide enough to take in part of the neighbours' states, so its weight in the filled states can be too high.", "The remaining notes are on the crystal's structure and ground state.", "The gap in r²SCAN+rVV10 is typically 20 to 30% too narrow, by our tests."], "caution": "Some of these results are doubtful; see the notes after them.", "structure": {"cell": {"a": 6.527, "b": 8.508, "c": 14.567, "beta": 113.03}, "sites": [["N", "4e", 0.0379, 0.156, 0.3061], ["H", "4e", 0.0403, 0.0309, 0.9253], ["H", "4e", 0.0349, 0.5932, 0.258], ["H", "4e", 0.0838, 0.6884, 0.1685], ["H", "4e", 0.1139, 0.2489, 0.7896], ["H", "4e", 0.1524, 0.086, 0.3586], ["H", "4e", 0.2771, 0.0277, 0.9242], ["Y", "4e", 0.3309, 0.244, 0.5875], ["C", "4e", 0.365, 0.531, 0.7334], ["C", "4e", 0.4138, 0.036, 0.7793], ["S", "4e", 0.2671, 0.6669, 0.0268], ["O", "4e", 0.0522, 0.7384, 0.963], ["O", "4e", 0.1844, 0.0832, 0.9528], ["O", "4e", 0.2155, 0.0523, 0.1711], ["O", "4e", 0.2558, 0.0051, 0.5062], ["O", "4e", 0.266, 0.1262, 0.7236], ["O", "4e", 0.3134, 0.6939, 0.1329], ["O", "4e", 0.3499, 0.6076, 0.8038], ["O", "4e", 0.3968, 0.5528, 0.3452], ["O", "4e", 0.4461, 0.7392, 1.0032]], "relaxed_in": "r²SCAN+rVV10", "starting_structure": "a calculated one from the Materials Project"}, "values": {"filled_shells": {"N 2p": {"electrons_per_atom": 4.2, "centre_eV": -6.98, "lower_mark_eV": -7.5, "upper_mark_eV": -5.0}, "H 1s": {"electrons_per_atom": 0.4, "centre_eV": -7.13, "lower_mark_eV": -7.8, "upper_mark_eV": -5.5}, "Y 4d": {"electrons_per_atom": 1.1, "centre_eV": -4.07, "lower_mark_eV": -7.6, "upper_mark_eV": -0.9}, "C 2p": {"electrons_per_atom": 1.8, "centre_eV": -6.34, "lower_mark_eV": -10.6, "upper_mark_eV": -2.6}, "S 3p": {"electrons_per_atom": 1.2, "centre_eV": -5.87, "lower_mark_eV": -6.8, "upper_mark_eV": -3.6}, "O 2p": {"electrons_per_atom": 4.8, "centre_eV": -3.0, "lower_mark_eV": -6.9, "upper_mark_eV": -0.4}}, "shares_within_0.3_eV_of_the_valence_band_top_percent": {"O 2p": 94, "C 2p": 2, "N 2p": 1, "Y 4d": 1, "the rest": 2}, "shares_within_0.3_eV_of_the_conduction_band_bottom_percent": {"C 2p": 47, "O 2p": 41, "Y 4d": 5, "H 1s": 1, "the rest": 4}, "shares_of_the_highest_filled_state_percent": {"O 2p": 99, "the rest": 1}, "shares_of_the_lowest_empty_state_percent": {"C 2p": 47, "O 2p": 38, "Y 4d": 7, "H 1s": 3, "the rest": 5}}, "ground_state": {"method": "r²SCAN+rVV10", "program": "our DFT code", "energy_above_hull_meV_per_atom": 12, "magnetic_order": "none"}, "notes_on_the_results": {"notes": ["What a shell has below the lowest energy that is counted, as in the 2s bands of N, O and F, is left out, so its count can be short. That limit may run through a band here, so the marks and centres of C 2p may depend on it."]}, "run_times": {"this_property": ["Our DFT code, r²SCAN+rVV10 single point with density of states (80 atoms, 36 k-points, 315-point k-mesh for the density of states): 3.2 min on 16 vCPUs (AMD EPYC)."]}}